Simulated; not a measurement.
{"formula": "BaMoRuP2", "space_group": "I-4m2", "property": "plasma frequency and Fermi velocity", "method": {"name": "r²SCAN", "program": "The DFT code and BoltzTraP2 26.3.1", "known_error": "In our tests on 28 metals, its plasma frequencies missed the measured ones by 13% in the median and were mostly too high, most of all in the magnets Fe and FeSn, at 1.7 and 2.6 times the measured."}, "notes": ["BoltzTraP2 interpolated the bands from 243 irreducible k-points. The sums over the Fermi surface are at 300 K, without spin–orbit coupling. The plasma frequency is Drude's, unscreened. All electrons are taken to have one mean free path λ, which isn't calculated. Correlations that make electrons heavier are left out.", "These are the figures of the magnetic order that is given, and can change much with that order.", "The remaining notes are on the crystal's structure and ground state.", "r²SCAN can give a metal moments that are too large, or that the real one lacks, and can choose the wrong order."], "caution": "The crystal's structure or ground state is in some doubt; see the notes after the results.", "structure": {"cell": {"a": 4.044, "c": 12.646}, "sites": [["Ba", "2a", 0, 0, 0], ["Mo", "2c", 0, 0.5, 0.25], ["Ru", "2d", 0, 0.5, 0.75], ["P", "4e", 0, 0, 0.3489]], "relaxed_in": "r²SCAN", "starting_structure": "a calculated one from the Alexandria database"}, "values": {"plasma_frequency_eV": 3.2, "rms_fermi_velocity_1e5_m_per_s": 3.71, "resistivity_times_mean_free_path_1e-16_ohm_m2": 19.0, "lowest_plasma_frequency_eV": 0.79, "highest_plasma_frequency_eV": 3.88, "resistivity_times_mean_free_path_along_best_axis_1e-16_ohm_m2": 13.0, "resistivity_times_mean_free_path_along_worst_axis_1e-16_ohm_m2": 241}, "ground_state": {"method": "r²SCAN", "program": "dft", "energy_above_hull_meV_per_atom": 91, "magnetic_order": "antiferromagnetic", "kind_of_order_is_decided_in_this_method": false}, "notes_on_the_results": {"notes": ["The plasma frequency is 3.88 eV in the ab plane and 0.79 along c, with a root mean square of 3.20. On their own k-mesh, these sums have 0.59 states per eV and atom at the Fermi level.", "The resistivity times λ is 13.0 × 10⁻¹⁶ Ω m² in the ab plane and 241 along c, with a harmonic mean of 19.0.", "The remaining notes are on the crystal's structure and ground state.", "The magnetic order is undecided, since the lowest states are too close to rank with confidence."]}, "run_times": {"this_property": ["r²SCAN single point with band energies, 5 runs (10 atoms, 432 k-points, spin-polarised): from 18 s (bands at 112 k-points) to 52 s (bands at 50 k-points) on 16 vCPUs, summing to 2.5 min.", "BoltzTraP2, band interpolation and Boltzmann transport, 3 runs (10 atoms, 20 bands): from 5 s (50 irreducible k-points) to 8 s (243 irreducible k-points) on 4 vCPUs (AMD EPYC), summing to 20 s.", "Together these used 41 vCPU-minutes."]}}